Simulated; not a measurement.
{"formula": "NaHgGaBr4", "space_group": "C2/m", "property": "relaxed structure and formation energy", "method": {"name": "r²SCAN+rVV10", "program": "our DFT code"}, "notes": ["The values with spin–orbit coupling rest on a further run, with no atom moved. All the others leave it out. In our tests on six compounds, our DFT code and VASP differed by 0.01 eV per atom on average in the coupling's effect on the formation energy.", "The hull is built from a list of measured and predicted phases of these elements, in the same method. Most of those were relaxed by a learned potential and then loosely by DFT, which in a few left the potential's cell as it was.", "A label such as Br1 counts that element's sites, in the structure's order.", "Our list of phases has no other structure of this formula, so none was compared.", "The gap of a halide in r²SCAN+rVV10 is typically 25 to 35% too narrow, by our tests."], "structure": {"cell": {"a": 13.167, "b": 7.406, "c": 10.198, "beta": 113.4}, "sites": [["Na", "4i", 0.1777, 0, 0.4144], ["Hg", "4i", 0.4369, 0, 0.6973], ["Ga", "4i", 0.1782, 0, 0.7877], ["Br", "4i", 0.0199, 0, 0.8378], ["Br", "4i", 0.3376, 0, 0.9907], ["Br", "8j", 0.1611, 0.2492, 0.6327]], "relaxed_in": "r²SCAN+rVV10", "before_relaxation": {"source": "a calculated one from the Alexandria database", "space_group": "C2/m", "cell": {"a": 14, "b": 7.817, "c": 10.428, "beta": 111.56}, "sites": [["Na", "4i", 0.1727, 0, 0.3974], ["Hg", "4i", 0.4492, 0, 0.7035], ["Ga", "4i", 0.1764, 0, 0.7747], ["Br", "4i", 0.0264, 0, 0.8293], ["Br", "4i", 0.3229, 0, 0.9715], ["Br", "8j", 0.1652, 0.2385, 0.6225]]}}, "values": {"formation_energy_eV_per_atom": -0.982, "energy_above_hull_meV_per_atom": 87, "cohesive_energy_eV_per_atom": 2.53, "band_gap_eV": 2.86, "gap_is_direct": true, "least_direct_gap_eV": 2.86, "density_g_per_cm3": 4.46, "volume_Å3_per_atom": 32.59, "magnetic_order": "none", "formation_energy_with_spin_orbit_eV_per_atom": -0.967, "band_gap_with_spin_orbit_eV": 2.83, "least_direct_gap_with_spin_orbit_eV": 2.83, "dimensions_of_bonding": 3, "is_polar": false, "nearest_neighbours_Å": {"Ga–Br": 2.29, "Na–Br": 2.84, "Hg–Br": 3.38}, "neighbours": {"Na": "5 Br (1 at 2.84, 2 at 2.97 and 2 at 3.00 Å) and 1 Hg at 3.49 Å [NaBr₅ square pyramid]", "Hg": "10 Br at 3.38 to 3.96 Å, 1 Na at 3.49 Å and 1 Ga at 3.87 Å", "Ga": "4 Br (1 at 2.29, 1 at 2.33 and 2 at 2.38 Å) [GaBr₄ tetrahedron, angles 102 to 114°]", "Br1": "1 Ga at 2.33 Å, 1 Na at 2.84 Å and 2 Hg at 3.96 Å", "Br2": "1 Ga at 2.29 Å and 2 Hg at 3.38 and 3.71 Å", "Br3": "1 Ga at 2.38 Å, 2 Na at 2.97 and 3.00 Å and 3 Hg (1 at 3.60, 1 at 3.76 and 1 at 3.89 Å)"}, "shortest_distances_of_other_pairs_Å": {"Na–Ga": 3.81}, "lowest_mixture_of_other_formulas": [{"formula": "NaGaBr4", "space_group": "Pnma", "share_of_atoms": 0.857, "formation_energy_eV_per_atom": -1.247, "structure_is_from": "the Materials Project"}, {"formula": "Hg", "share_of_atoms": 0.143}], "energy_above_that_mixture_meV_per_atom": 87}, "notes_on_the_results": {"notes": ["DFT reaches this structure both by itself and after a learned potential has taken the relaxation's first steps. No distortion of lower symmetry was looked for, except any that an order of spins or orbitals brings, so the crystal may be unstable against one.", "Through its 5 Br, Na shares faces with 3 Hg, edges with 2 Na, 1 Hg and 1 Ga, and corners with 2 Hg and 3 Ga. Through its 10 Br, Hg shares faces with 3 Na, 1 Hg and 1 Ga, edges with 1 Na, 3 Hg and 2 Ga, and corners with 2 Na, 6 Hg and 3 Ga. Through its 4 Br, Ga shares a face with 1 Hg, edges with 1 Na and 2 Hg, and corners with 3 Na and 3 Hg.", "The formation energy is relative to bcc Na, solid Hg, α-Ga and solid Br₂.", "No moments survive from a start with parallel spins.", "The band gap is direct, at the zone-boundary point k = (1, 0, 0). The valence bands are as high at a point near k = (1, 0.2, 0), to within 0.01 eV. Here k is in the reciprocal axes of the conventional cell."], "on_the_method": {"known_error": "On compounds with a large volume per atom in our tests, it missed measured formation enthalpies by 0.06 eV per atom and volumes by 1.7% on average. Its competing phases and elements may have used any of our builds. Put on one zero, their energies agreed within 0.13 meV per atom in nine of ten, but about one magnetic run in fifty ended in another state."}}, "run_times": {"relaxation_and_ground_state": ["The learned potential PET-MAD, first guess at the structure, which DFT may not use (14 atoms): 21 s on 4 vCPUs (AMD EPYC).", "Our DFT code, r²SCAN+rVV10 single point (14 atoms, 3×3×3 k-mesh, spin-polarised): 12 s on 16 vCPUs (Intel Xeon).", "Our DFT code, r²SCAN+rVV10 single point, 2 runs (14 atoms): 12 s (15 k-points) and 42 s (18 k-points, spin-polarised) on 4 vCPUs (Intel Xeon).", "Our DFT code, r²SCAN+rVV10 relaxation, 5 runs (14 atoms): from 8 s (3×3×3 k-mesh, 2 steps) to 22 s (3×3×3 k-mesh, 9 steps) on 16 vCPUs (Intel Xeon), summing to 71 s.", "Our DFT code, r²SCAN+rVV10 single point with band energies, 3 runs (14 atoms, 3×3×3 k-mesh): from 8 s (bands at 19 k-points) to 13 s (bands at 62 k-points) on 16 vCPUs (Intel Xeon), summing to 31 s.", "Our DFT code, r²SCAN+rVV10+SOC single point with band energies (14 atoms, 15 k-points, bands at 11 k-points): 19 s on 16 vCPUs (Intel Xeon).", "Together these used 40 vCPU-minutes."]}}